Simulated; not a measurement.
{"material": "ReO₃ on 6H-SiC(0001)", "family": "contacts to silicon carbide", "design": {"semiconductor": "6H-SiC", "face": "(0001)", "contact": "ReO3"}, "name": "ReO₃ on 6H-SiC(0001)", "semiconductor": "6H-SiC", "semiconductor_face": "(0001)", "contact": "ReO3", "contact_structure": "relaxed from COD 1010031", "contact_space_group": "Pm-3m", "spin": "none, so any magnetic order is left out", "terminating_element": null, "segregated_element": null, "method": "Periodic cells of alternating semiconductor and contact, each with two interfaces and its own orientation of the contact, which takes the strain. The learned potential PET-MAD chose each cell's endings and arrangement. Our DFT code then relaxed all but the semiconductor's middle in r²SCAN (PAW, 480 eV). A barrier joins r²SCAN's Fermi level to the bulk's HSE06 band edges through the electrostatic potential in that middle, with spin–orbit coupling in the valence edge. It is the named face's, and the interface energy is the mean of that face's and the opposite one's. The interface energy is against the bulk semiconductor and the strained contact, whose strain energy is the learned potential's, at the chemical potentials given, which are in the middle of any range that is left free, and against the pure element for any added atoms. That with no reservoir has each cell at the potentials that favour it least, of those that the two crystals allow. A relaxation has settled once its forces are under 0.12 eV/Å and the next step promises under 0.03 eV, or once they are under 0.35 eV/Å and two steps have gained under 0.03 eV.", "check_against_measurements": {"summary": "This method failed its comparison with measurements on such contacts. Against 8 published barriers of cleanly laid or reacted contacts on bare 6H-SiC, it was 0.39 eV off (root mean square), and 0.18 eV too high on average. Seven more, on oxygen-covered 3C-SiC, were 0.71 eV too low. Over all 15, the difference between two contacts was 0.51 eV off, which is worse than the 0.41 eV of predicting none, and had the right sign in only 12 of 23 pairs that differ by 0.2 eV or more. Most compounds, and interface energies, are unchecked. The calculated gaps are 0.11 to 0.14 eV under the measured ones in Hara's thesis (Kyoto University). So these values are this method's, and aren't known to be a real contact's.", "properties": {}}, "notes": ["on this polar face the barrier is rough, as the potential's slope in the semiconductor's middle is followed in a straight line to the face", "every interface is clean and at 0 K; the search lets the outer 3 to 4 Å of each crystal mix, which for a reactive metal can take up most or all of the contact, as that may be only 11 Å thick", "the search is short and can miss the lowest arrangement, and the barriers have no image lowering or band bending", "the k-mesh is shifted to leave out the zone's centre, so states at a band's very edge aren't sampled; a negative barrier means that the Fermi level lies in the band, and its size is rough", "VASP supplied the band edges' small steps from the k-mesh to the true extrema, and the spin–orbit shift", "the search could add or remove outer atoms, so the element that meets the contact needn't be the one that usually ends this face"], "caution": "Some of these results are doubtful; see the notes after them.", "electron_barrier_eV": 0.68, "hole_barrier_eV": 2.23, "hse06_band_gap_eV": 2.91, "interface_energy_J_per_m2": -2.92, "interface_energy_with_no_reservoir_J_per_m2": -0.39, "values_are": "means over the cells", "cells_without_a_result": 0, "barrier_standard_error_eV": 0.27, "barrier_standard_error_is": "from these cells' scatter", "chemical_potentials_against_the_elements_eV": {"Si": -0.36, "C": -0.36, "Re": -3.53, "O": -1.18}, "cells": [{"contact_face": "(111)", "contact_strains_percent": [0.6, 0.6], "area_angstrom2": 24.6, "formula": "C24O23Re6Si27", "electron_barrier_eV": 0.41, "hole_barrier_eV": 2.5, "interface_energy_J_per_m2": -2.91, "rough_electron_barrier_at_the_opposite_face_eV": -0.32, "k_mesh": [6, 6, 1], "largest_force_eV_per_angstrom": 0.106, "relaxation_settled": true, "thickest_mixed_layer_angstrom": 1.2, "contact_atoms": 29, "contact_atoms_over_3.6_angstrom_from_the_semiconductors": 13, "structure_from_the_learned_potential": {"lattice_angstrom": [[0.0, 5.329, 0.0], [-4.615, -2.664, 0.0], [2.03, -1.251, 36.005]], "species": ["Re", "O", "O", "O", "Re", "O", "O", "O", "Si", "Si", "O", "C", "C", "C", "Si", "Si", "Si", "C", "C", "C", "Si", "Si", "Si", "C", "C", "C", "Si", "Si", "Si", "C", "C", "C", "Si", "Si", "Si", "C", "C", "C", "Si", "Si", "Si", "C", "C", "C", "Si", "Si", "Si", "C", "C", "C", "Si", "Si", "Si", "C", "C", "C", "Si", "Si", "Si", "O", "O", "O", "Si", "Re", "O", "O", "O", "O", "Re", "O", "O", "O", "Re", "O", "O", "O", "Re", "O", "O", "O"], "cartesian_positions_angstrom": [[-1.622, 1.657, -14.105], [-2.548, 2.941, -13.045], [-0.229, 1.718, -12.797], [-2.428, 0.271, -12.997], [-3.23, -1.042, -12.078], [-3.649, 3.161, -10.515], [-3.791, 0.43, -10.459], [-1.506, 1.649, -10.363], [-3.044, 1.834, -9.84], [-0.436, 2.528, -9.519], [-1.231, 3.993, -9.244], [-3.089, 1.808, -7.952], [-0.043, 1.846, -7.864], [-1.507, 4.388, -7.836], [-3.076, 0.016, -7.292], [0.001, 0.039, -7.271], [-1.581, 2.656, -7.112], [-3.065, 0.003, -5.389], [0.004, 0.007, -5.373], [-1.552, 2.653, -5.285], [0.012, 1.773, -4.712], [-1.536, 4.45, -4.711], [-3.089, 1.769, -4.703], [0.0, 1.776, -2.831], [-1.538, 4.441, -2.831], [-3.077, 1.776, -2.831], [-1.538, 0.888, -2.204], [-3.077, -1.776, -2.204], [0.0, 3.553, -2.204], [-1.538, 0.888, -0.317], [-3.077, -1.776, -0.317], [0.0, 3.553, -0.317], [-3.077, 0.0, 0.314], [0.0, 0.0, 0.314], [-1.538, 2.664, 0.314], [-3.077, 0.0, 2.206], [0.0, 0.0, 2.206], [-1.538, 2.664, 2.206], [-1.538, 0.888, 2.831], [-3.077, -1.776, 2.831], [0.0, 3.553, 2.831], [-1.541, 0.891, 4.724], [-3.075, -1.776, 4.726], [0.002, 3.551, 4.724], [-0.001, 1.772, 5.342], [-1.533, 4.444, 5.338], [-3.08, 1.779, 5.347], [-1.528, 4.447, 7.236], [-0.004, 1.772, 7.244], [-3.083, 1.779, 7.253], [-3.072, -0.013, 7.84], [-1.539, 2.676, 7.847], [-0.003, 0.006, 7.887], [-3.067, -0.028, 9.726], [-1.541, 2.689, 9.743], [-4.616, -2.649, 9.858], [-3.042, 1.735, 10.324], [-0.01, 1.839, 10.374], [-1.551, -0.886, 10.394], [-2.874, 1.468, 11.898], [-0.072, 2.163, 11.998], [-1.55, 4.384, 12.146], [-0.824, 3.152, 13.087], [-2.583, 0.452, 13.529], [-4.283, 1.306, 13.992], [-1.856, 2.321, 13.933], [-3.485, -1.051, 14.262], [-1.289, 0.195, 14.75], [-4.228, -2.214, 15.589], [-0.204, 1.805, 16.627], [-2.557, 3.079, 16.427], [-0.208, 4.437, 16.74], [-1.13, 3.083, 17.664], [-2.06, -0.957, 18.653], [-4.33, 0.423, 18.92], [-1.988, 1.698, 18.624], [-2.673, 0.402, 19.786], [-3.264, 1.761, 20.952], [-1.025, 0.339, 20.706], [-3.366, -0.896, 20.959]]}, "structure_relaxed_in_r2scan": {"lattice_angstrom": [[0.0, 5.329, 0.0], [-4.615, -2.664, 0.0], [1.992, -1.255, 36.047]], "species": ["Re", "O", "O", "O", "Re", "O", "O", "O", "Si", "Si", "O", "C", "C", "C", "Si", "Si", "Si", "C", "C", "C", "Si", "Si", "Si", "C", "C", "C", "Si", "Si", "Si", "C", "C", "C", "Si", "Si", "Si", "C", "C", "C", "Si", "Si", "Si", "C", "C", "C", "Si", "Si", "Si", "C", "C", "C", "Si", "Si", "Si", "C", "C", "C", "Si", "Si", "Si", "O", "O", "O", "Si", "Re", "O", "O", "O", "O", "Re", "O", "O", "O", "Re", "O", "O", "O", "Re", "O", "O", "O"], "cartesian_positions_angstrom": [[-1.57, 1.654, -14.129], [-2.45, 2.958, -13.006], [-0.167, 1.728, -12.84], [-2.36, 0.304, -12.962], [-3.167, -1.029, -12.1], [-3.718, 3.172, -10.49], [-3.811, 0.446, -10.449], [-1.546, 1.654, -10.36], [-3.084, 1.855, -9.852], [-0.436, 2.489, -9.549], [-1.24, 3.973, -9.226], [-3.101, 1.806, -7.948], [-0.058, 1.838, -7.867], [-1.519, 4.384, -7.837], [-3.096, 0.017, -7.304], [-0.006, 0.034, -7.278], [-1.591, 2.652, -7.129], [-3.069, 0.002, -5.385], [0.004, 0.006, -5.367], [-1.552, 2.652, -5.288], [0.009, 1.771, -4.716], [-1.538, 4.45, -4.719], [-3.089, 1.769, -4.708], [0.0, 1.776, -2.831], [-1.538, 4.441, -2.831], [-3.077, 1.776, -2.831], [-1.538, 0.888, -2.204], [-3.077, -1.776, -2.204], [0.0, 3.553, -2.204], [-1.538, 0.888, -0.317], [-3.077, -1.776, -0.317], [0.0, 3.553, -0.317], [-3.077, 0.0, 0.314], [0.0, 0.0, 0.314], [-1.538, 2.664, 0.314], [-3.077, 0.0, 2.206], [0.0, 0.0, 2.206], [-1.538, 2.664, 2.206], [-1.538, 0.888, 2.831], [-3.077, -1.776, 2.831], [0.0, 3.553, 2.831], [-1.539, 0.891, 4.715], [-3.074, -1.774, 4.718], [0.004, 3.553, 4.714], [-0.0, 1.775, 5.346], [-1.531, 4.444, 5.343], [-3.078, 1.78, 5.351], [-1.524, 4.448, 7.222], [-0.0, 1.776, 7.231], [-3.078, 1.78, 7.241], [-3.067, -0.012, 7.849], [-1.536, 2.679, 7.857], [0.002, 0.009, 7.894], [-3.061, -0.024, 9.716], [-1.54, 2.693, 9.733], [-4.607, -2.644, 9.838], [-3.039, 1.739, 10.347], [-0.005, 1.842, 10.372], [-1.54, -0.88, 10.401], [-2.877, 1.469, 11.908], [-0.064, 2.172, 11.977], [-1.521, 4.377, 12.125], [-0.805, 3.153, 13.088], [-2.594, 0.448, 13.557], [-4.29, 1.32, 13.999], [-1.812, 2.306, 13.932], [-3.537, -1.07, 14.226], [-1.36, 0.192, 14.827], [-4.232, -2.227, 15.581], [-0.207, 1.78, 16.65], [-2.565, 3.07, 16.435], [-0.221, 4.408, 16.699], [-1.125, 3.075, 17.654], [-1.99, -0.94, 18.679], [-4.276, 0.416, 18.864], [-1.952, 1.714, 18.669], [-2.672, 0.395, 19.79], [-3.331, 1.739, 20.956], [-1.078, 0.359, 20.812], [-3.395, -0.914, 20.933]]}}, {"contact_face": "(100)", "contact_strains_percent": [0.6, -3.2], "area_angstrom2": 41.0, "formula": "C40O32Re7Si44", "electron_barrier_eV": 0.94, "hole_barrier_eV": 1.96, "interface_energy_J_per_m2": -2.93, "rough_electron_barrier_at_the_opposite_face_eV": 2.25, "k_mesh": [6, 4, 1], "largest_force_eV_per_angstrom": 0.252, "relaxation_settled": true, "thickest_mixed_layer_angstrom": 1.9, "contact_atoms": 39, "contact_atoms_over_3.6_angstrom_from_the_semiconductors": 19, "structure_from_the_learned_potential": {"lattice_angstrom": [[0.0, 5.329, 0.0], [-7.692, -2.664, 0.0], [-0.669, 2.031, 34.368]], "species": ["O", "O", "O", "Si", "Si", "O", "O", "O", "O", "Si", "O", "C", "C", "C", "C", "C", "Si", "Si", "Si", "Si", "Si", "C", "C", "C", "C", "C", "Si", "Si", "Si", "Si", "Si", "C", "C", "C", "C", "C", "Si", "Si", "Si", "Si", "Si", "C", "C", "C", "C", "C", "Si", "Si", "Si", "Si", "Si", "C", "C", "C", "C", "C", "Si", "Si", "Si", "Si", "Si", "C", "C", "C", "C", "C", "Si", "Si", "Si", "Si", "Si", "C", "C", "C", "C", "C", "Si", "Si", "Si", "Si", "Si", "C", "C", "C", "C", "C", "Si", "Si", "Si", "Si", "Si", "O", "O", "O", "O", "O", "O", "Si", "Re", "O", "O", "O", "Re", "Re", "Re", "O", "O", "O", "O", "O", "O", "O", "O", "O", "Re", "Re", "Re", "O", "O", "O", "O", "O", "O"], "cartesian_positions_angstrom": [[-0.528, 3.941, -12.321], [-3.263, 1.387, -12.584], [-5.338, -1.456, -12.6], [-5.195, -1.408, -11.0], [-3.444, 1.319, -10.979], [-4.327, -0.043, -10.616], [-4.323, 2.621, -10.516], [-1.894, 1.444, -10.398], [-6.761, -1.539, -10.451], [-0.501, 0.956, -9.643], [-0.992, 4.712, -9.262], [-0.086, 1.692, -7.928], [-1.468, 4.47, -7.874], [-4.641, -0.914, -7.693], [-6.189, 1.751, -7.634], [-3.092, 1.767, -7.68], [-6.204, -0.042, -7.396], [-4.636, 2.636, -7.326], [-3.097, -0.009, -7.331], [-1.553, 2.651, -7.314], [-7.677, 2.657, -7.124], [-6.174, -0.014, -5.363], [-3.059, -0.015, -5.354], [-4.616, 2.654, -5.314], [-0.005, 0.015, -5.262], [-1.526, 2.686, -5.365], [-0.003, 1.794, -4.725], [-4.62, -0.894, -4.761], [-6.147, 1.762, -4.736], [-1.542, 4.441, -4.718], [-3.07, 1.775, -4.758], [0.0, 1.776, -2.831], [-4.615, -0.888, -2.831], [-6.153, 1.776, -2.831], [-1.538, 4.441, -2.831], [-3.077, 1.776, -2.831], [-1.538, 0.888, -2.204], [-6.153, -1.776, -2.204], [0.0, 3.553, -2.204], [-3.077, 3.553, -2.204], [-4.615, 0.888, -2.204], [-1.538, 0.888, -0.317], [-6.153, -1.776, -0.317], [0.0, 3.553, -0.317], [-3.077, 3.553, -0.317], [-4.615, 0.888, -0.317], [-6.153, 0.0, 0.314], [-3.077, 0.0, 0.314], [-4.615, 2.664, 0.314], [0.0, 0.0, 0.314], [-1.538, 2.664, 0.314], [-6.153, 0.0, 2.206], [-3.077, 0.0, 2.206], [-4.615, 2.664, 2.206], [0.0, 0.0, 2.206], [-1.538, 2.664, 2.206], [-1.538, 0.888, 2.831], [-6.153, -1.776, 2.831], [0.0, 3.553, 2.831], [-3.077, 3.553, 2.831], [-4.615, 0.888, 2.831], [-1.542, 0.888, 4.724], [-6.153, -1.778, 4.726], [0.005, 3.554, 4.733], [-3.078, 3.555, 4.719], [-4.615, 0.89, 4.732], [-0.002, 1.771, 5.338], [-4.616, -0.891, 5.342], [-6.147, 1.781, 5.361], [-1.54, 4.437, 5.339], [-3.077, 1.786, 5.343], [-7.694, -0.904, 7.228], [-1.548, 4.43, 7.234], [-4.62, -0.888, 7.237], [-3.073, 1.797, 7.24], [-6.144, 1.784, 7.285], [-3.087, 0.023, 7.823], [-6.164, -0.012, 7.848], [-0.021, 5.316, 7.858], [-1.518, 2.652, 7.87], [-4.594, 2.682, 7.912], [-3.093, 0.098, 9.692], [-6.196, -0.071, 9.715], [-0.132, 5.278, 9.752], [-1.43, 2.642, 9.797], [-4.344, 2.85, 9.859], [-1.674, 4.412, 10.307], [-4.586, -0.708, 10.354], [-7.644, -1.015, 10.408], [-2.924, 1.788, 10.421], [-6.595, 1.543, 10.545], [-5.247, 2.329, 10.865], [-2.02, 4.236, 11.926], [-4.794, -0.476, 12.027], [-7.342, -1.2, 12.039], [-6.982, 1.241, 12.083], [-2.904, 1.45, 12.04], [-6.322, -0.1, 12.727], [-2.839, -0.065, 13.249], [-3.494, 3.945, 14.285], [-6.069, 0.19, 14.244], [-1.549, 0.538, 14.249], [-1.101, 0.656, 16.389], [-6.238, 0.645, 16.169], [-3.678, 3.345, 16.236], [-7.539, -0.69, 16.138], [-4.966, 2.005, 16.012], [-2.37, -0.675, 16.454], [-2.38, 1.978, 16.136], [-7.547, 2.009, 15.962], [-4.957, -0.654, 16.395], [-0.987, 0.701, 18.132], [-6.428, 0.794, 18.027], [-3.629, 3.141, 18.067], [-1.153, 0.653, 20.362], [-6.276, 0.659, 19.888], [-3.728, 3.316, 19.903], [-7.559, -0.689, 20.081], [-5.007, 1.99, 19.863], [-2.429, -0.656, 19.98], [-2.426, 1.991, 20.117], [-7.567, 1.98, 20.152], [-5.001, -0.676, 19.695]]}, "structure_relaxed_in_r2scan": {"lattice_angstrom": [[0.0, 5.329, 0.0], [-7.692, -2.664, 0.0], [-0.73, 2.009, 34.38]], "species": ["O", "O", "O", "Si", "Si", "O", "O", "O", "O", "Si", "O", "C", "C", "C", "C", "C", "Si", "Si", "Si", "Si", "Si", "C", "C", "C", "C", "C", "Si", "Si", "Si", "Si", "Si", "C", "C", "C", "C", "C", "Si", "Si", "Si", "Si", "Si", "C", "C", "C", "C", "C", "Si", "Si", "Si", "Si", "Si", "C", "C", "C", "C", "C", "Si", "Si", "Si", "Si", "Si", "C", "C", "C", "C", "C", "Si", "Si", "Si", "Si", "Si", "C", "C", "C", "C", "C", "Si", "Si", "Si", "Si", "Si", "C", "C", "C", "C", "C", "Si", "Si", "Si", "Si", "Si", "O", "O", "O", "O", "O", "O", "Si", "Re", "O", "O", "O", "Re", "Re", "Re", "O", "O", "O", "O", "O", "O", "O", "O", "O", "Re", "Re", "Re", "O", "O", "O", "O", "O", "O"], "cartesian_positions_angstrom": [[-0.424, 3.971, -12.253], [-3.248, 1.363, -12.528], [-5.312, -1.412, -12.567], [-5.183, -1.388, -10.968], [-3.435, 1.328, -10.925], [-4.328, -0.021, -10.549], [-4.314, 2.637, -10.473], [-1.881, 1.459, -10.359], [-6.752, -1.532, -10.433], [-0.485, 0.964, -9.617], [-0.979, 4.712, -9.249], [-0.092, 1.687, -7.916], [-1.475, 4.462, -7.868], [-4.653, -0.925, -7.68], [-6.206, 1.742, -7.608], [-3.095, 1.752, -7.653], [-6.219, -0.059, -7.371], [-4.643, 2.627, -7.342], [-3.101, -0.029, -7.296], [-1.551, 2.648, -7.285], [-7.701, 2.65, -7.102], [-6.17, -0.01, -5.35], [-3.064, -0.018, -5.335], [-4.617, 2.65, -5.309], [-0.011, 0.016, -5.254], [-1.526, 2.683, -5.353], [-0.01, 1.79, -4.712], [-4.619, -0.89, -4.756], [-6.162, 1.765, -4.734], [-1.542, 4.436, -4.706], [-3.061, 1.77, -4.755], [0.0, 1.776, -2.831], [-4.615, -0.888, -2.831], [-6.153, 1.776, -2.831], [-1.538, 4.441, -2.831], [-3.077, 1.776, -2.831], [-1.538, 0.888, -2.204], [-6.153, -1.776, -2.204], [0.0, 3.553, -2.204], [-3.077, 3.553, -2.204], [-4.615, 0.888, -2.204], [-1.538, 0.888, -0.317], [-6.153, -1.776, -0.317], [0.0, 3.553, -0.317], [-3.077, 3.553, -0.317], [-4.615, 0.888, -0.317], [-6.153, 0.0, 0.314], [-3.077, 0.0, 0.314], [-4.615, 2.664, 0.314], [0.0, 0.0, 0.314], [-1.538, 2.664, 0.314], [-6.153, 0.0, 2.206], [-3.077, 0.0, 2.206], [-4.615, 2.664, 2.206], [0.0, 0.0, 2.206], [-1.538, 2.664, 2.206], [-1.538, 0.888, 2.831], [-6.153, -1.776, 2.831], [0.0, 3.553, 2.831], [-3.077, 3.553, 2.831], [-4.615, 0.888, 2.831], [-1.54, 0.886, 4.722], [-6.151, -1.778, 4.722], [0.007, 3.553, 4.731], [-3.076, 3.554, 4.715], [-4.614, 0.889, 4.729], [0.0, 1.77, 5.338], [-4.614, -0.892, 5.342], [-6.144, 1.782, 5.359], [-1.538, 4.435, 5.34], [-3.075, 1.785, 5.341], [-7.688, -0.904, 7.224], [-1.544, 4.43, 7.23], [-4.615, -0.89, 7.23], [-3.069, 1.795, 7.23], [-6.142, 1.779, 7.277], [-3.086, 0.022, 7.823], [-6.158, -0.013, 7.854], [-0.014, 5.314, 7.859], [-1.514, 2.647, 7.867], [-4.591, 2.679, 7.911], [-3.09, 0.094, 9.682], [-6.185, -0.068, 9.714], [-0.114, 5.278, 9.747], [-1.424, 2.64, 9.785], [-4.333, 2.846, 9.868], [-1.662, 4.414, 10.285], [-4.582, -0.708, 10.368], [-7.634, -1.01, 10.408], [-2.902, 1.777, 10.438], [-6.575, 1.547, 10.552], [-5.221, 2.327, 10.882], [-1.969, 4.266, 11.902], [-4.786, -0.471, 12.045], [-7.332, -1.202, 12.036], [-6.964, 1.237, 12.09], [-2.822, 1.436, 12.045], [-6.321, -0.109, 12.738], [-2.774, -0.102, 13.273], [-3.537, 3.989, 14.267], [-6.151, 0.169, 14.272], [-1.559, 0.6, 14.276], [-1.137, 0.654, 16.466], [-6.273, 0.637, 16.198], [-3.716, 3.338, 16.333], [-7.578, -0.701, 16.22], [-4.994, 2.0, 16.121], [-2.41, -0.669, 16.45], [-2.413, 1.975, 16.224], [-7.582, 2.01, 16.018], [-4.996, -0.664, 16.414], [-1.041, 0.661, 18.2], [-6.439, 0.765, 18.072], [-3.629, 3.192, 18.146], [-1.157, 0.648, 20.442], [-6.288, 0.652, 19.914], [-3.74, 3.309, 19.977], [-7.574, -0.7, 20.126], [-5.014, 1.979, 19.875], [-2.439, -0.659, 20.118], [-2.438, 1.969, 20.197], [-7.577, 1.988, 20.189], [-5.015, -0.683, 19.769]]}}], "notes_on_the_results": {"notes": ["in 1 of its 2 cells the two crystals have mixed, so the interface isn't abrupt: the barrier there is that of the mixed layer found, and not of the contact's own crystal and face, and the interface energy includes the heat of that reaction, as far as this thin cell and short search let it go", "the search could add or remove atoms at the chemical potentials given, as if from a reservoir, and the interface energy includes what that gained; had the two crystals been their only source, with pure elements left over, the same cells would give −0.39 J/m², or less if those elements reacted in turn"]}, "run_times": ["structure search with the learned potential PET-MAD, 2 runs (80 to 123 atoms): 706 to 1,213 s each on 16 vCPUs (AMD EPYC).", "r²SCAN relaxation in our DFT code, 2 runs (80 to 123 atoms): 141 to 217 s each on 16 vCPUs (AMD EPYC).", "r²SCAN single point in our DFT code (80 atoms): 113 s on 16 vCPUs (AMD EPYC).", "r²SCAN single point in our DFT code (123 atoms): 69 s on 16 vCPUs (AMD EPYC)."]}